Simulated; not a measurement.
{"property": "core-level binding energies and their shifts (XPS)", "surface": "bare Pd(111)", "species": "What this step leaves on the surface.", "step": "Dissociative adsorption, on bare Pd(111): SiMe₃(NMe₂) dissociates at its bond to NMe₂", "equation": "SiMe₃(NMe₂) → SiMe₃* + NMe₂*", "notation": "A star marks what is bound to the surface. Me is methyl and NMe₂ is dimethylamido.", "molecules": ["SiMe₃(NMe₂), (dimethylamino)trimethylsilane (DMATMS)"], "structure_from": "r²SCAN+rVV10 in our DFT code relaxed it, after a search with a learned potential. In that functional the step's energy is -1.40 eV, where a negative one is downhill. That doesn't show that the step occurs, and the product may have lower forms.", "series": ["Core levels after a step on several surfaces: SiMe₃(NMe₂) dissociates at its bond to NMe₂, changing the surface"], "slab": "The slab was cut from the bulk crystal, with 4 atomic layers. The lowest 2 are held at the bulk's places. Here its cell has 64 Pd, Si, 5 C, 15 H and N in all, on 1.05 nm², which makes 0.95 of the added species per nm².", "definition": "A binding energy is the energy that takes one electron out of that atom's core shell, with the other electrons relaxed and the nuclei held, as in the main line of an X-ray photoelectron spectrum (XPS). It counts from the Fermi level. For a shift from a gas, the clean face's work function is added. A shift is this line less the other, so that a positive one is a higher binding energy. Its initial-state part is the change in the depth of the shell's Kohn–Sham level without a hole, and its final-state part is the rest, which is negative where the hole is better screened. Satellites, multiplets and vibrations are left out.", "method": "Plane-wave PAW DFT in VASP 6.6.1, in r²SCAN, RPBE and PBEsol, all on that one structure, with a cutoff of 450 eV, real-space projectors, Gaussian smearing of 0.15 eV, a shifted 3×3 mesh, and the Coulomb kernel cut off across the vacuum. The PAW files are Pd, Si_GW, C, H and N_GW. Each energy is the difference of two self-consistent total energies, with and without the hole (ΔSCF). The hole is spherical and has no spin, and the rest of the core is frozen. The runs have no spin. The electron goes to the Fermi level. Our own classical correction, for a charge and its mirror image with the calculated dipole, takes out the repulsion of the hole's periodic images. Charges are Bader's, from critic2, and count the hole's own. They're only a rough guide to a shift, since a hole makes its atom's basin swell, and the border between two atoms of one element moves easily. So a species' gain of Bader electrons overstates what the hole draws from the slab, most of all where its atom is bonded to the surface. A bond here is a distance within about 0.4 Å of the sum of two covalent radii. For H that is 0.3 Å, so a line's fragment may be named without an H that bridges to the surface.", "scale": "The calculation gives only differences, so each functional is made to match one measured line of each element, which no shift depends on: Si 2p3/2 at 107.1 eV in SiH4 gas (our estimate from the 107.3 eV that Ozaki et al., 2016 give for Si 2p, which we take for the doublet's centre); N 1s at 405.52 eV in NH3 gas (as given by Jana and Herbert, 2023); C 1s at 290.84 eV in CH4 gas (as given by Wang and Chong, 2025); Pd 3d5/2 at 335.08 eV from the Fermi level in palladium (as given by NIST Technical Note 1289).", "known_errors": "Our lab check was on faces of metals, clean and with atoms or small molecules. r²SCAN missed 19 measured shifts of the substrate's own top atoms by 0.07 eV on average, or 20% of their mean size (RPBE by 0.06 eV and PBEsol by 0.06 eV), and by 0.1 at most, and had the right sign in 15 of the 15 of 0.2 eV or more. It missed 34 binding energies by 0.20 eV on average, or 0.05% (RPBE by 0.26 eV and PBEsol by 0.27 eV), and by 0.7 at most. In a change of those from one species or surface to another it missed by 0.29 eV, or 23% of the changes' mean size. That met our own marks. It had no case like this one, with such a species on this sort of substrate, so these values' errors may be larger. On the molecules by which we chose the PAW files, r²SCAN's shifts differed on average from those of all-electron PySCF, whose whole core relaxes, by 0.18 eV for Si (7%; 6 molecules; 0.11 eV in the final-state part alone), 0.04 eV for N (1%; 8 molecules; 0.02 eV in the final-state part alone), 0.05 eV for C (1%; 10 molecules; 0.03 eV in the final-state part alone) and 0.12 eV for Pd (in a shift of only 0.0; 2 molecules; 0.01 eV in the final-state part alone). In tests on Al, Cu or Ru, a line moved by 0.02 eV on average and 0.07 at most with the holes twice as far apart, at the same coverage (6 holes, in PBEsol); by 0.01 eV on average and 0.02 at most with a finer k-mesh (6 holes, in PBEsol); by 0.04 eV on average and 0.14 at most with a cutoff of 600 eV and exact projectors (6 holes, in r²SCAN). At the top of a tall species the holes' distance moved one by 0.11 eV. No thicker slab of a metal was tested. No shift of a surface species from a free molecule was checked against measurements, and such a one also has the error of the face's vacuum level. The lines are for this coverage, and include the field of the species in the other cells. In three PBEsol tests outside metals, a quarter of the coverage moved a line by 0.14 to 0.37 eV, or 14 to 27% of the species' change to the vacuum level. A line also depends on its structure: bonds 0.02 Å shorter moved one molecule's Hf 4f by 0.22 eV.", "substrate": {"about": "Its own lines are of a hole in a supercell of 64 atoms of the bulk crystal, at the slab's calculated lattice. The scales' crystals have lattices of their own, so even a pure metal's line can differ a little from the one that sets its scale.", "binding_energy_eV": {"Pd 3d5/2": {"r²SCAN": 335.09, "RPBE": 335.09, "PBEsol": 335.09}}, "clean_face's_work_function_eV": {"r²SCAN": 5.28, "RPBE": 5.08, "PBEsol": 5.4}, "work_function_with_the_species_in_r²SCAN_eV": 4.21}, "lines": [{"line": "Si 2p3/2", "atom": "Si1", "which_is": "Si in C3H9Si, bonded to 3 C, and to Pd of the surface", "atoms_like_it_with_itself": 1, "bond_lengths_ang": {"C": [1.88, 1.88, 1.88], "surface Pd": [2.3]}, "height_over_the_clean_face's_outermost_heavy_atom_ang": 2.4, "binding_energy_eV": {"r²SCAN": 99.25, "RPBE": 99.29, "PBEsol": 99.31}, "shifts": [{"from": "free SiMe3(NMe2)'s Si bonded to N and 3 C", "eV": {"r²SCAN": -1.32, "RPBE": -1.42, "PBEsol": -1.15}, "initial-state_part_in_r²SCAN_eV": 1.34, "final-state_part_in_r²SCAN_eV": -2.66}], "in_r²SCAN": {"bader_charge_without_and_with_the_hole_e": [2.54, 1.46], "species'_gain_of_bader_electrons_with_the_hole": 1.1, "correction_for_the_hole's_images_already_included_eV": -0.02}}, {"line": "N 1s", "atom": "N2", "which_is": "N in C2H6N, bonded to 2 C, and to 2 Pd of the surface", "atoms_like_it_with_itself": 1, "bond_lengths_ang": {"C": [1.46, 1.47], "surface Pd": [2.09, 2.09]}, "height_over_the_clean_face's_outermost_heavy_atom_ang": 1.7, "binding_energy_eV": {"r²SCAN": 397.94, "RPBE": 398.01, "PBEsol": 398.2}, "shifts": [{"from": "free SiMe3(NMe2)'s N bonded to 2 C and Si", "eV": {"r²SCAN": -0.52, "RPBE": -0.61, "PBEsol": -0.29}, "initial-state_part_in_r²SCAN_eV": 3.43, "final-state_part_in_r²SCAN_eV": -3.95}], "in_r²SCAN": {"bader_charge_without_and_with_the_hole_e": [-0.95, -1.09], "species'_gain_of_bader_electrons_with_the_hole": 0.82, "correction_for_the_hole's_images_already_included_eV": 0.0}}, {"line": "C 1s", "atom": "C3", "which_is": "C in C2H6N, bonded to 3 H and N", "atoms_like_it_with_itself": 2, "bond_lengths_ang": {"H": [1.1, 1.1, 1.1], "N": [1.47]}, "height_over_the_clean_face's_outermost_heavy_atom_ang": 2.6, "binding_energy_eV": {"r²SCAN": 284.87, "RPBE": 284.86, "PBEsol": 284.81}, "shifts": [{"from": "free SiMe3(NMe2)'s C bonded to 3 H and N", "eV": {"r²SCAN": -1.02, "RPBE": -1.15, "PBEsol": -0.94}, "initial-state_part_in_r²SCAN_eV": 1.63, "final-state_part_in_r²SCAN_eV": -2.65}], "in_r²SCAN": {"bader_charge_without_and_with_the_hole_e": [0.35, -0.75], "species'_gain_of_bader_electrons_with_the_hole": 0.6, "correction_for_the_hole's_images_already_included_eV": -0.02}}, {"line": "C 1s", "atom": "C4", "which_is": "C in C3H9Si, bonded to 3 H and Si", "atoms_like_it_with_itself": 3, "bond_lengths_ang": {"H": [1.09, 1.1, 1.1], "Si": [1.88]}, "height_over_the_clean_face's_outermost_heavy_atom_ang": 3.1, "binding_energy_eV": {"r²SCAN": 283.39, "RPBE": 283.42, "PBEsol": 283.36}, "shifts": [{"from": "free SiMe3(NMe2)'s C bonded to 3 H and Si", "eV": {"r²SCAN": -1.01, "RPBE": -1.16, "PBEsol": -0.99}, "initial-state_part_in_r²SCAN_eV": 1.2, "final-state_part_in_r²SCAN_eV": -2.21}], "in_r²SCAN": {"bader_charge_without_and_with_the_hole_e": [-0.74, -1.4], "species'_gain_of_bader_electrons_with_the_hole": 0.56, "correction_for_the_hole's_images_already_included_eV": -0.06}}, {"line": "Pd 3d5/2", "atom": "Pd5", "which_is": "surface Pd bonded to 9 Pd, and to N of the species", "atoms_like_it_with_itself": 2, "bond_lengths_ang": {"Pd": "2.72 to 2.88", "species N": [2.09]}, "height_over_the_clean_face's_outermost_heavy_atom_ang": 0.1, "binding_energy_eV": {"r²SCAN": 335.52, "RPBE": 335.46, "PBEsol": 335.46}, "shifts": [{"from": "the substrate's own line", "eV": {"r²SCAN": 0.44, "RPBE": 0.37, "PBEsol": 0.38}, "initial-state_part_in_r²SCAN_eV": 0.35, "final-state_part_in_r²SCAN_eV": 0.09}], "in_r²SCAN": {"bader_charge_without_and_with_the_hole_e": [0.14, 0.27], "correction_for_the_hole's_images_already_included_eV": 0.0}}, {"line": "Pd 3d5/2", "atom": "Pd6", "which_is": "surface Pd bonded to 9 Pd, and to Si of the species", "atoms_like_it_with_itself": 1, "bond_lengths_ang": {"Pd": "2.74 to 2.81", "species Si": [2.3]}, "height_over_the_clean_face's_outermost_heavy_atom_ang": 0.1, "binding_energy_eV": {"r²SCAN": 335.96, "RPBE": 335.85, "PBEsol": 335.79}, "shifts": [{"from": "the substrate's own line", "eV": {"r²SCAN": 0.88, "RPBE": 0.77, "PBEsol": 0.71}, "initial-state_part_in_r²SCAN_eV": 0.3, "final-state_part_in_r²SCAN_eV": 0.58}], "in_r²SCAN": {"bader_charge_without_and_with_the_hole_e": [-0.47, -0.22], "correction_for_the_hole's_images_already_included_eV": 0.0}}], "agreement_of_the_functionals": {"shifts_whose_sign_they_agree_on": 6, "shifts_whose_sign_they_disagree_on": 0, "their_mean_span": "0.20 eV, or 23% of the shifts' mean size"}, "clean_face's_top_atoms'_binding_energies_in_r²SCAN_eV": ["Pd bonded to 9 Pd, 0.0 Å deep: 334.83", "Pd bonded to 12 Pd, 2.2 Å deep: 335.02"], "structure": {"about": "In Å, with z along the outward normal. The atoms with lines are numbered, and the rest of the species and the slab's nearest atoms follow.", "cell_ang": [[11.004, 0.0, 0.0], [-5.502, 9.529, 0.0], [0.0, 0.0, 21.0]], "atoms": ["Si1 0.00 0.00 0.00", "N2 5.50 2.50 -0.65", "C3 5.50 3.68 0.23", "C4 -1.54 0.83 0.70", "Pd5 6.86 2.54 -2.24", "Pd6 0.00 0.13 -2.30", "C 1.52 0.86 0.70", "H 2.44 0.37 0.35", "H 1.57 1.91 0.41", "H 1.50 0.80 1.80", "H -1.52 0.77 1.80", "H -2.44 0.32 0.34", "H -1.61 1.88 0.41", "C 0.02 -1.77 0.63", "H -0.87 -2.33 0.30", "H 0.02 -1.76 1.73", "H 0.90 -2.32 0.30", "C 5.50 1.33 0.22", "H 5.51 0.38 -0.36", "H 4.61 1.33 0.86", "H 6.40 1.33 0.86", "H 6.39 3.67 0.87", "H 4.61 3.67 0.86", "H 5.51 4.62 -0.35", "Pd 4.14 2.54 -2.24", "Pd 5.50 0.07 -2.44", "Pd 5.50 4.96 -2.44", "Pd 1.38 -2.24 -2.37", "Pd -1.39 -2.24 -2.37", "Pd -2.75 0.13 -2.37", "Pd 2.75 0.13 -2.37", "Pd -1.38 2.51 -2.35", "Pd 1.38 2.52 -2.35", "Pd 8.27 4.92 -2.36", "Pd 8.22 3.28 -4.56", "Pd 1.37 0.92 -4.61", "Pd 0.00 -1.46 -4.62", "Pd -1.37 0.92 -4.62", "Pd 5.50 3.29 -4.63", "Pd 6.88 0.93 -4.62", "Pd -2.77 -4.61 -2.36"]}, "run_times": ["the ground state of a slab in VASP, in PBEsol and then RPBE and then r²SCAN (86 atoms): 2,175 s on 16 vCPUs (Intel Xeon).", "a core hole of a slab in VASP, in PBEsol and then RPBE and then r²SCAN, 6 runs (86 atoms): 1,643 to 2,954 s each on 16 vCPUs (AMD EPYC, Intel Xeon)."]}